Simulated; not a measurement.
{"formula": "LuTaO4", "space_group": "P2/c", "property": "point defect", "of": {"defect": "interstitial Ta"}, "method": {"name": "DD-RSH-CAM supercell at one k-point, with the atoms held where r²SCAN left them after a search in PBEsol, and corrected for its size", "program": "VASP 6.6.1, with our DFT code for the band gap and the permittivities, and pydefect 0.10.1 for the correction", "known_error": "This sort of defect wasn't checked systematically, but donors' levels deeper than 0.1 eV were 0.4 eV from measured ones on average, and anion vacancies' 0.2 eV."}, "notes": ["Charges from +5 to −1 were calculated, in a supercell of 96 atoms whose images lie 10.9 Å apart. There, at one mean-value k-point, away from Γ, VASP relaxed 18 defect structures with PBEsol, and then, with r²SCAN, the best at each charge that the defect held. A relaxation stops, often at its first step in the second functional, once it is predicted to gain under 4 meV more in the first or 8 meV in the second, and that gain is counted. One that runs out of steps may have up to 50 meV left. The size correction (after Kumagai and Oba) uses a static permittivity of 14 to 26 by axis.", "Each charge's spin was chosen in PBEsol, at a k-point that splits degenerate levels, so a higher one may be the true one. Only its likeliest places were calculated, so a lower one may have been missed. Only the nearest neighbours are listed, so longer bonds may be left out.", "The remaining notes are on the crystal's structure and ground state.", "In a wide-gap oxide of Ti, V, Nb, Ta, Mo or W, the gap in r²SCAN is typically 0 to 15% below the measured edge of absorption, by our tests.", "With spin–orbit coupling a gap in r²SCAN is usually too narrow, so it needn't be nearer the real one than the gap without."], "caution": "Some of these results are doubtful; see the notes after them.", "values": {"host_band_gap_eV": 6.96, "stable_charges": [5, 4, 3, 2, 1, 0, -1], "transition_levels": [{"charges": "+5/+4", "above_valence_band_eV": 3.72, "below_conduction_band_eV": 3.23}, {"charges": "+4/+3", "above_valence_band_eV": 3.8, "below_conduction_band_eV": 3.16}, {"charges": "+3/+2", "above_valence_band_eV": 4.33, "below_conduction_band_eV": 2.62}, {"charges": "+2/+1", "above_valence_band_eV": 4.6, "below_conduction_band_eV": 2.35}, {"charges": "+1/0", "above_valence_band_eV": 5.13, "below_conduction_band_eV": 1.82}, {"charges": "0/-1", "above_valence_band_eV": 5.47, "below_conduction_band_eV": 1.48}]}, "structure": {"cell": {"a": 5.054, "b": 5.426, "c": 5.232, "beta": 96.04}, "sites": [["Lu", "2e", 0, 0.231, 0.25], ["Ta", "2f", 0.5, 0.6968, 0.25], ["O", "4g", 0.2476, 0.0832, 0.595], ["O", "4g", 0.2669, 0.4328, -0.001]], "relaxed_in": "r²SCAN", "starting_structure": "a calculated one from the Materials Project"}, "ground_state": {"method": "r²SCAN", "program": "our DFT code", "energy_above_hull_meV_per_atom": 0, "magnetic_order": "none"}, "notes_on_the_results": {"notes": ["VASP then ran DD-RSH-CAM on seven of the defect's structures and on the perfect cell, with the atoms held. Those are the states that were stable in r²SCAN or might become so, and the hybrid hasn't tested any other charge. The valence-band top is the perfect cell's highest level, moved by r²SCAN's step from its k-point to the true top, and the gap of 7.0 eV is DD-RSH-CAM's by our DFT code. These values leave out spin–orbit coupling, which narrows the ground state's gap by 0.10 eV. DD-RSH-CAM's share of exact exchange falls from 100% at short range to 23% at long range, which is the inverse of the crystal's electronic permittivity, and is half way between at 0.3 Å. Where a band edge is made of d levels whose shell isn't full, DD-RSH-CAM's gap can be far too wide: by 1 to 3 eV in the monoxides from MnO to NiO (Liu et al., 2020, J. Phys.: Condens. Matter 32, 015502). In our tests it is 0.7 eV too wide in TiO₂, whose shell is empty, and in LiCoO₂, whose cobalt has no moment, it is 6.5 eV where HSE06 gives 4.2.", "As the Fermi level rises through the gap, the defect's charge goes from +5 to +4, then +3, then +2, then +1, then 0, then −1. (+5/+4) lies 3.72 eV above the valence-band top and 3.23 eV below the conduction-band bottom. (+4/+3) lies 3.80 eV above the valence-band top and 3.16 eV below the conduction-band bottom. (+3/+2) lies 4.33 eV above the valence-band top and 2.62 eV below the conduction-band bottom. (+2/+1) lies 4.60 eV above the valence-band top and 2.35 eV below the conduction-band bottom. (+1/0) lies 5.13 eV above the valence-band top and 1.82 eV below the conduction-band bottom. (0/−1) lies 5.47 eV above the valence-band top and 1.48 eV below the conduction-band bottom.", "Counting from the valence-band top, the study from r²SCAN's energies, in HSE06's gap of 5.8 eV, has (+5/+4) at 3.01 eV; (+4/+3) at 3.12 eV; (+3/+2) at 3.57 eV; (+2/+1) at 3.67 eV; (+1/0) at 4.40 eV; (0/−1) at 4.69 eV. That puts (+5/+4) 2.74 eV, (+4/+3) 2.63 eV, (+3/+2) 2.18 eV, (+2/+1) 2.09 eV, (+1/0) 1.35 eV and (0/−1) 1.07 eV below HSE06's conduction-band bottom.", "At a charge of +3, it has 6 O at 1.92 to 2.25 Å. At a charge of +2, with one unpaired electron and 81% of the atoms' spin on two Ta, it has 6 O at 1.96 to 2.27 Å. At a charge of +4, with one unpaired electron and 84% of the atoms' spin on two Ta, it has 6 O at 1.91 to 2.14 Å. At a charge of +1, it has 7 O at 2.10 to 2.37 Å. At a charge of +5, it has 6 O at 1.90 to 2.01 Å.", "At a charge of +5, DD-RSH-CAM leaves a force of 0.8 eV/Å, net of any in the perfect cell, on an atom, so that state might gain up to some tenths of an eV by relaxing.", "Where Ta has a partly filled d or f shell, its levels are less sure, since its structures and spins are r²SCAN's, and a hybrid too can misplace such a shell. At a charge of +5 the correction for the cell's size is 3.3 eV. It takes the charge as a point, and hasn't been tested here at so high a charge, so what rests on that state is less sure than usual.", "The charge +4 is stable by only 0.04 eV, which is within this method's error, so it may not be stable at all."]}, "run_times": {"this_property": ["Our DFT code, r²SCAN DFPT permittivity and Born charges with their ground state (12 atoms, 72 k-points, further k-points of its own for the field's response): 17 s on 4 vCPUs (Intel Xeon Platinum 8488C).", "Our DFT code, RPA@r²SCAN dielectric matrix at one q-point with its ground state (12 atoms, 4 k-points, 1,281 empty bands, 150 eV screening cutoff): 12 s on 16 vCPUs (AMD EPYC).", "Our DFT code, DD-RSH-CAM single point (12 atoms, 40 k-points): 25 s on 16 vCPUs (AMD EPYC).", "Our DFT code, DD-RSH-CAM's screened stand-in single point with band energies (12 atoms, 40 k-points, bands at 5 k-points): 60 s on 16 vCPUs (AMD EPYC).", "Our DFT code, r²SCAN single point (12 atoms, 72 k-points): 11 s on 4 vCPUs (Intel Xeon).", "Our DFT code, HSE06 single point with band energies (12 atoms, 40 k-points, bands at 5 k-points): 46 s on 16 vCPUs (AMD EPYC).", "Our DFT code, r²SCAN single point with band energies (12 atoms, 126 k-points, bands at 4 k-points): 14 s on 4 vCPUs (Intel Xeon Platinum 8259CL).", "Our DFT code, r²SCAN DFPT Γ-point phonons, permittivity and Born charges with their ground state (12 atoms, 72 k-points, further k-points of its own for the field's response): 4 s on one H100 GPU.", "pydefect, finite-size charge corrections, 28 runs: 2 to 4 s each on 4 vCPUs, summing to 64 s.", "Its runs, timed or not, include those on the perfect crystal, and the semilocal search for the defect's structures."]}}